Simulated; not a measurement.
{"formula": "BiSc4Te3", "space_group": "I4/mmm", "property": "relaxed structure and formation energy", "method": {"name": "r²SCAN+rVV10", "program": "our DFT code", "known_error": "On compounds with a large volume per atom in our tests, it missed measured formation enthalpies by 0.06 eV per atom and volumes by 1.7% on average. Its competing phases and elements may have used one too. Put on one zero, their energies agreed within 0.13 meV per atom in nine of ten, but about one magnetic run in fifty ended in another state."}, "notes": ["A learned potential took the relaxation's first steps, and DFT finished it. No distortion of lower symmetry was looked for, except any that an order of spins or orbitals brings, so the crystal may be unstable against one.", "The values with spin–orbit coupling rest on a further run, with no atom moved. All the others leave it out. In our tests on six compounds, our DFT code and VASP differed by 0.01 eV per atom on average in the coupling's effect on the formation energy.", "The hull is built from a list of measured and predicted phases of these elements, in the same method. Most of those were relaxed by a learned potential and then loosely by DFT, which in a few left the potential's cell as it was.", "In our tests the cohesive energies of 22 transition metals missed by 0.4 eV per atom on average, and a compound carries its elements' errors in proportion.", "Without spin–orbit coupling, which lowers free atoms of Tl, Pb, Bi and Po, the cohesive energy is too high.", "The states at the Fermi level are averaged over about 0.1 eV.", "A label such as Sc1 counts that element's sites, in the structure's order.", "Our list of phases has no other structure of this formula, so none was compared."], "values": {"formation_energy_eV_per_atom": -1.189, "energy_above_hull_meV_per_atom": 56, "cohesive_energy_eV_per_atom": 4.55, "band_gap_eV": 0.0, "states_at_fermi_level_per_eV_per_atom": 0.62, "unenhanced_sommerfeld_coefficient_mJ_per_K2_per_mol_of_atoms": 1.46, "density_g_per_cm3": 6.27, "volume_Å3_per_atom": 25.55, "magnetic_order": "none", "formation_energy_with_spin_orbit_eV_per_atom": -1.176, "band_gap_with_spin_orbit_eV": 0.0, "states_at_fermi_level_with_spin_orbit_per_eV_per_atom": 0.62, "dimensions_of_bonding": 3, "is_polar": false, "nearest_neighbours_Å": {"Sc–Te": 2.93, "Bi–Sc": 2.95}, "neighbours": {"Bi": "6 Sc at 2.95 Å [octahedron]", "Sc1": "4 Te (2 at 2.94 and 2 at 2.95 Å) and 2 Bi at 2.95 Å [ScTe₄, flat, with angles of 90 and 180°]", "Sc2": "5 Te (1 at 2.93 and 4 at 2.95 Å) and 1 Bi at 2.95 Å", "Te1": "6 Sc (2 at 2.93 and 4 at 2.95 Å)", "Te2": "6 Sc (2 at 2.94 and 4 at 2.95 Å)"}, "lowest_mixture_of_other_formulas": [{"formula": "ScTe", "space_group": "P6_3/mmc", "share_of_atoms": 0.5, "formation_energy_eV_per_atom": -1.363, "structure_is_from": "the Materials Project"}, {"formula": "Sc2BiTe", "space_group": "Pbcm", "share_of_atoms": 0.5, "formation_energy_eV_per_atom": -1.129, "structure_is_from": "OQMD"}], "energy_above_that_mixture_meV_per_atom": 56}, "structure": {"cell": {"a": 5.891, "c": 11.777}, "sites": [["Bi", "2a", 0, 0, 0], ["Sc", "4c", 0, 0.5, 0], ["Sc", "4e", 0, 0, 0.2509], ["Te", "2b", 0, 0, 0.5], ["Te", "4d", 0, 0.5, 0.25]], "relaxed_in": "r²SCAN+rVV10", "before_relaxation": {"source": "a calculated one from the Alexandria database", "space_group": "I4/mmm", "cell": {"a": 5.92, "c": 11.865}, "sites": [["Bi", "2a", 0, 0, 0], ["Sc", "4c", 0, 0.5, 0], ["Sc", "4e", 0, 0, 0.2519], ["Te", "2b", 0, 0, 0.5], ["Te", "4d", 0, 0.5, 0.25]]}}, "notes_on_the_results": {"notes": ["The formation energy is relative to rhombohedral Bi, hcp Sc (ferromagnetic in r²SCAN+rVV10, unlike the real metal; the moments lower it by about 40 meV per atom) and trigonal Te.", "No lower state came from starting with parallel or opposed spins."]}, "run_times": {"relaxation_and_ground_state": ["The learned potential PET-MAD, first guess at the structure, which DFT may not use (8 atoms): 17 s on 4 vCPUs (AMD EPYC).", "Our DFT code, r²SCAN+rVV10 single point, 9 runs (8 atoms): from 9 s (147 k-points, light settings) to 28 s (147 k-points, spin-polarised, light settings) on 4 vCPUs (AMD EPYC), summing to 2.1 min.", "Our DFT code, r²SCAN+rVV10 single point, 4 runs (16 atoms, 72 k-points, spin-polarised, light settings): 8 to 13 s each on 16 vCPUs (AMD EPYC), summing to 41 s.", "Our DFT code, r²SCAN+rVV10 relaxation (8 atoms, 200 k-points, 5 steps): 9 s on 16 vCPUs (AMD EPYC).", "Our DFT code, r²SCAN+rVV10 single point with band energies (8 atoms, 245 k-points, bands at 105 k-points): 13 s on 16 vCPUs (AMD EPYC).", "Our DFT code, r²SCAN+rVV10 single point with density of states (8 atoms, 5×5×5 k-mesh, 10×10×10 k-mesh for the density of states): 7 s on 16 vCPUs (AMD EPYC).", "Our DFT code, r²SCAN+rVV10+SOC single point with density of states (8 atoms, 5×5×5 k-mesh, 10×10×10 k-mesh for the density of states): 22 s on 16 vCPUs (AMD EPYC).", "Together these used 34 vCPU-minutes."]}}